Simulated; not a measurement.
{"formula": "SmTiGe", "space_group": "P4/nmm", "property": "magnetic ground state among collinear orders", "method": {"name": "r²SCAN", "program": "our DFT code", "known_error": "On metals with no moment on V to Ni or in an f shell in our tests, it told rightly whether a magnet has a net moment or is an antiferromagnet in 4 of 7, gave moments to 7 of 18 that have no magnetic order, and made weak magnets' moments several times too large. Its competing phases and elements may have used one too. Put on one zero, their energies agreed within 0.13 meV per atom in nine of ten, but about one magnetic run in fifty ended in another state."}, "notes": ["The moments are spins alone, and a site's is that within a sphere whose radius is about 0.4 of its atom's shortest bond.", "The polarisation is averaged over about 0.1 eV.", "A real form can lie above another if it is made at high pressure or temperature. DFT can also misrank two forms, as r²SCAN puts rutile above anatase, and hcp Co above bcc.", "Sm is calculated as trivalent, with its 4f electrons held in the core, so their moment and levels are left out. Its PAW file is pslibrary's, regenerated with an added f projector that was set by agreement with VASP.", "r²SCAN can give a metal moments that are too large, or that the real one lacks, and can choose the wrong order."], "caution": "Some of these results are doubtful; see the notes after them.", "structure": {"origin_choice": 2, "cell": {"a": 4.078, "c": 7.938}, "sites": [["Sm", "2c", 0.25, 0.25, 0.3498], ["Ti", "2a", 0.75, 0.25, 0], ["Ge", "2c", 0.25, 0.25, 0.7703]], "relaxed_in": "r²SCAN", "starting_structure": "a calculated one from the Materials Project"}, "values": {"magnetic_order_without_4f_moments": "ferromagnetic", "kind_of_order_is_decided_in_this_method": true, "net_moment_without_4f_moments_μB_per_formula_unit": 1.46, "magnetisation_without_4f_moments_T": 0.26, "site_moments_without_4f_moments_μB": {"Sm": 0.18, "Ti": 0.74, "Ge": -0.05}, "spin_polarisation_at_fermi_level_percent_without_4f_moments": 9, "list_of_orders": [{"order": "parallel spins", "energy_meV_per_magnetic_atom": 0}, {"order": "spins opposed in 1/4 of the Ti–Ti pairs at 2.88 Å and none at 7.94 Å", "energy_meV_per_magnetic_atom": 19.5}, {"order": "spins opposed in none of the Ti–Ti pairs at 2.88 Å and half at 7.94 Å", "energy_meV_per_magnetic_atom": 25}, {"order": "spins opposed in none of the Ti–Ti pairs at 2.88 Å and all at 7.94 Å", "energy_meV_per_magnetic_atom": 66}]}, "measured": ["The measured magnetic order of its Sm atoms is antiferromagnetic, by magnetic susceptibility (Welter et al., Journal of Alloys and Compounds, 1999). The calculation holds the 4f electrons of Sm in the core, and so leaves out their moments.", "A real order can be non-collinear, or repeat over a longer distance than any of the few arrangements that are calculated."], "ground_state": {"method": "r²SCAN", "program": "our DFT code", "energy_above_hull_meV_per_atom": 8}, "notes_on_the_results": {"notes": ["By their coarse meshes of k-points, the list's energies can be several meV off.", "The crystal lies 8 meV per atom above another structure of this formula, a measured one (COD 1521590) in space group I4/mmm.", "This is the lowest state found from 11 collinear starts. The list's distances and energies, per Ti, are from rougher runs with fewer k-points, on the structure relaxed from parallel spins. With the two compared states relaxed and with the full k-points, the best other state lies 7.3 meV per Ti higher. The best other state turns over less often than the simplest orders do, as with two layers up and two down. Against parallel spins, one of the simplest lies at +54 meV per Ti with the full k-points, and any that had only a rougher run may lie lower. The list leaves out further states, from +84 up.", "By our own fit to the orders' energies, the couplings compete. So a non-collinear order, which this search leaves out, is likely to be lower."]}}